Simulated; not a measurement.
{"formula": "SrZnCo2F8", "space_group": "P2/m", "property": "effective masses", "method": {"name": "r²SCAN+U without spin–orbit coupling or phonons, as the bare bands' conductivity masses, averaged over each edge's carriers at 300 K", "program": "The DFT code and BoltzTraP2 26.3.1"}, "notes": ["A carrier's mass is the harmonic mean over directions.", "The distance to the next band is the least at one k-point, among the states within 0.1 eV of the edge.", "The moments are held in their order, which a real crystal may have lost at 300 K. Another order, even of nearly the same energy, can halve or double a heavy mass.", "Values are capped at 50 mₑ. A heavier mass is only rough, and the interpolation's noise can make it far too light.", "These masses can depend strongly on the U, and with the same U two codes differed by a quarter in one of our tests. Real carriers in such a crystal may hop as small polarons, which are left out.", "The remaining notes are on the crystal's structure and ground state.", "In our tests on five chlorides and bromides, the gap in r²SCAN with a U was up to 1.5 eV too narrow. We have tested no fluoride, whose gap may be several eV too narrow.", "r²SCAN+U can choose the wrong magnetic order, or give one to a crystal that really has none."], "caution": "Some of these results are doubtful; see the notes after them.", "structure": {"cell": {"a": 4.836, "b": 6.668, "c": 4.927, "beta": 91.71}, "sites": [["Sr", "1a", 0, 0, 0], ["Zn", "1b", 0, 0.5, 0], ["Co", "2l", 0.5, 0.2643, 0.5], ["F", "2m", 0.3679, 0, 0.7004], ["F", "2n", 0.3194, 0.5, 0.7124], ["F", "4o", 0.1858, 0.2845, 0.2267]], "relaxed_in": "r²SCAN+U (U = 2.3 eV on Co)", "starting_structure": "a calculated one from the Alexandria database"}, "values": {"electron_mass_mₑ": "over 50", "electron_masses_by_direction_mₑ": {"at 4° from the normal to the ab plane": "over 50", "across that direction": "over 50"}, "electron_density_of_states_mass_mₑ": 13, "effective_density_of_conduction_states_at_300_K_per_cm3": 1.2e+21, "distance_to_the_next_conduction_band_of_its_spin_eV": 0.0, "hole_mass_mₑ": 37, "hole_masses_by_direction_mₑ": {"at 5° from the normal to the ab plane": 17, "along b": "over 50", "at 5° from a": "over 50"}, "hole_density_of_states_mass_mₑ": 16, "effective_density_of_valence_states_at_300_K_per_cm3": 1.6e+21, "distance_to_the_next_valence_band_of_its_spin_eV": 0.0}, "ground_state": {"method": "r²SCAN+U", "program": "dft", "energy_above_hull_meV_per_atom": 75, "magnetic_order": "antiferromagnetic"}, "notes_on_the_results": {"notes": ["Electrons: 62 mₑ at 4° from the normal to the ab plane and 110 across that direction, with a harmonic mean of 86. Their density-of-states mass, with all bands and valleys, is 13.0 mₑ. At the edge's own wavevector, the next band of its spin lies 0.06 eV higher. Among the states within 0.1 eV of the edge, that vertical distance falls to zero.", "Holes: 17.1 mₑ at 5° from the normal to the ab plane, 75 along b and 120 at 5° from a, with a harmonic mean of 37.4. Their density-of-states mass, with all bands and valleys, is 16.2 mₑ. At the edge's own wavevector, the next band of its spin lies 0.11 eV lower. Among the states within 0.1 eV of the edge, that vertical distance falls to zero.", "The magnetic cell is twice as large as the crystal's primitive cell. That folds the bands, so the next band can be the same one, brought from another wavevector."], "on_the_method": {"known_error": "We have no test on magnets or on bands as narrow as its electrons' and holes', whose masses depend strongly on the functional and the U, and whose real carriers often hop as small polarons."}}, "run_times": {"this_property": ["r²SCAN+U single point with band energies, 5 runs (24 atoms, 120 k-points, spin-polarised): from 18 s (bands at 5 k-points) to 1.8 min (bands at 320 k-points) on 16 vCPUs (AMD EPYC), summing to 4.6 min.", "BoltzTraP2, band interpolation and Boltzmann transport (24 atoms, 14 bands, 99 irreducible k-points): 9 s on 4 vCPUs (AMD EPYC).", "Together these used 74 vCPU-minutes."]}}